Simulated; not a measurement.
{"formula": "ScCuAl", "space_group": "Imma", "property": "optical response and colour of a metal", "method": {"name": "r²SCAN", "program": "dft", "known_error": "In our tests on 21 metals, its reflectance near 633 nm missed the measured one by 4 percentage points in the median, but by 19 to 28 in copper, TiN and AuAl₂, and in an earlier test by 38 in VN."}, "notes": ["The spectrum is that of independent particles, without local fields or spin–orbit coupling. The free electrons' damping isn't calculated, but taken as 0.1 eV. The transitions between bands are smeared by 0.1 eV, and their lifetimes, which would smooth peaks and dips, are left out.", "A reflectance is a flat surface's at normal incidence, and the colour is that of its mirror reflection in daylight. They and ε are means over polarisations. The film is free-standing and has that mean ε, and the sunlight is AM1.5G. The sphere is far smaller than the wavelength, and a value for a range is a mean over photon energy.", "r²SCAN puts the filled d bands of Cu too high, so any transitions from them begin too low, in a true metal by some tenths of an eV.", "The lowest plasmon is taken as the first energy at which ε₁ rises through zero with an ε₂ under 2, or under 5 if that zero is sharp. The strongest peak of energy loss can lie far higher. Over 8 eV ε₁ often grazes zero, so the plasmon can be many eV wide, and another zero could have counted. Its energy hasn't been tested against measurement."], "values": {"unscreened_plasma_energy_of_free_electrons_eV": 4.26, "least_unscreened_plasma_energy_over_polarisations_eV": 4.08, "polarisation_of_plasmon_and_onset": "along b", "lowest_plasmon_eV": 14.58, "interband_onset_eV": null, "reflectance_percent": {"450 nm": 39, "550 nm": 52, "633 nm": 60, "650 nm": 61}, "permittivity_at_633_nm": {"ε1": -7.1, "ε2": 13}, "interband_ε2": {"0.5 eV": 89, "0.75 eV": 48, "1 eV": 32, "1.25 eV": 26, "1.5 eV": 21, "2 eV": 12, "3 eV": 9.2, "5 eV": 11}, "plasmonic_quality_−ε1/ε2_at_633_nm": 0.54, "colour_CIELAB": {"L*": 78, "a*": 3, "b*": 14, "C*": 14}, "sunlight_absorbed_by_an_opaque_piece_percent": 38, "daylight_through_a_10_nm_film_percent": 38, "width_of_hyperbolic_range_eV": 0.0, "absorption_of_a_small_sphere_in_water_um2_per_um3": {"400 to 700 nm": 24, "700 to 1350 nm": 5.4}, "mean_interband_ε2_from_800_to_2500_nm": 39}, "structure": {"cell": {"a": 5.163, "b": 5.244, "c": 7.171}, "sites": [["Sc", "4e", 0, 0.25, 0.6226], ["Cu", "4c", 0.25, 0.25, 0.25], ["Al", "4a", 0, 0, 0]], "relaxed_in": "r²SCAN", "starting_structure": "a guess, made by putting other elements into another crystal's structure, and relaxing or resizing it with learned potentials"}, "ground_state": {"method": "r²SCAN", "program": "dft", "energy_above_hull_meV_per_atom": 35, "magnetic_order": "none"}, "notes_on_the_results": {"notes": ["The free electrons' plasma energy is 4.26 eV (4.1 along a, 4.6 along b and 4.1 along c). The plasmon is given for light polarised along b, where the crystal conducts best. That polarisation's ε₁ first rises through zero at 2.73 eV, but with an ε₂ of 8.2 that is too damped to count as a plasmon. The lowest zero that is sharp, or has little loss, is the plasmon at 14.58 eV.", "Up to 8 eV, the mean ε₂ of the transitions between bands has a local peak of 12 at 5.3 eV. For light polarised along b, the ε₂ of the transitions between bands is already over 1 at 0.3 eV, the lowest energy that is looked at, so no onset is given. A clear window, in which it stays under 1 just above the plasmon, is looked for only where the plasmon lies under 5 eV.", "At 633 nm, depending on the polarisation, it reflects 58% along a, 59% along b and 64% along c, a contrast of 6 points.", "The absorption of a small sphere of it in water has no strong, clear peak between 0.5 and 5 eV. The sphere's plasmon needs ε₁ near −3.5 and a small ε₂.", "From 3.15 eV to 3.35 eV, ε₁ is negative for one polarisation and positive for another, and that is the widest of several such stretches. But to count as hyperbolic it has to be larger in size than ε₂ in both, and no such range is 0.05 eV wide. Within that stretch it comes nearest at 3.24 eV, where ε is −0.25 + 9.4i along a, 1.4 + 8.1i along b and 0.71 + 8.8i along c.", "The remaining notes are on the crystal's structure and ground state.", "The crystal lies 35 meV per atom above another structure of this formula, one built by analogy with a form of YCuAl, in space group P-62m."]}, "run_times": {"this_property": ["r²SCAN single point with independent-particle optics (6 atoms, 576 k-points, 288-point k-mesh for the optics, 76 bands, k·p interpolation between the k-points): 63 s on 4 vCPUs (Intel Xeon)."]}}